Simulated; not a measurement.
{"formula": "Mn2RuSe4", "space_group": "C2/m", "property": "band gap", "method": {"name": "HSE06, without phonons or spin–orbit coupling", "program": "dft", "known_error": "In our tests HSE06 and r²SCAN disagreed on which magnets are half-metals, as on Co₂MnSi and Co₂FeSi, and we have no test of one spin's gap against measurement."}, "notes": ["HSE06 exaggerates a metal's splitting of the spins, and can make a half-metal of one that really has no such gap, or no moments.", "The calculation keeps the crystal's symmetry, so it could miss a gap that needs orbitals or charges to order, or atoms to pair.", "Spin–orbit coupling, which is left out, can open a gap in a partly filled 4d or 5d shell.", "The remaining notes are on the crystal's structure and ground state.", "Without a U, r²SCAN can turn an insulating sulfide or selenide with moments into a metal, as r²SCAN did GaV₄S₈ in our tests, though most such metals had no gap in HSE06 either.", "r²SCAN can give a metal moments that are too large, or that the real one lacks, and can choose the wrong order."], "structure": {"cell": {"a": 12.55, "b": 3.803, "c": 6.444, "beta": 118.27}, "sites": [["Mn", "4i", 0.2653, 0, 0.2909], ["Ru", "2a", 0, 0, 0], ["Se", "4i", 0.109, 0, 0.4404], ["Se", "4i", 0.3715, 0, 0.0236]], "relaxed_in": "r²SCAN", "starting_structure": "a calculated one from the Alexandria database"}, "values": {"band_gap_eV": 0.0, "gap_of_one_spin_eV": 1.3}, "ground_state": {"method": "r²SCAN", "program": "dft", "energy_above_hull_meV_per_atom": 135, "band_gap_eV": 0.0, "magnetic_order": "ferromagnetic"}, "notes_on_the_results": {"notes": ["It is a half-metal in HSE06: the minority spin has a gap of 1.30 eV, with the Fermi level about 0.2 eV above the gap's lower edge.", "In r²SCAN it isn't a half-metal."]}, "run_times": {"this_property": ["HSE06 single point with band energies, 2 runs (7 atoms, 135 k-points, bands at 16 k-points, spin-polarised): 69 to 83 s each on 16 vCPUs (AMD EPYC).", "PBEsol+U single point, 2 runs (7 atoms, 30 k-points, spin-polarised): 6 to 8 s each on 4 vCPUs (AMD EPYC).", "PBEsol+U search for the lowest filling of the orbitals (7 atoms, 30 k-points, spin-polarised, light settings): 6 s on 4 vCPUs (AMD EPYC).", "Together these used 42 vCPU-minutes."]}}